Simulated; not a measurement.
{"formula": "LaSc3Ag4", "space_group": "P4/mmm", "property": "Bader charges", "method": {"name": "r²SCAN, with Bader's analysis of the density", "program": "our DFT code", "known_error": "In our tests on over 100 crystals, our DFT code's and VASP's mean charges of an element differed by 0.01 e in the median, and by about 0.3 e at most, in perchlorates, where our DFT code's match a calculation with all the electrons."}, "notes": ["Sites are numbered by element in the order of the structure's list, and are given only where an element's atoms differ by 0.05 e or more.", "A Bader charge is not an oxidation state: in a salt it's usually smaller, and in an alloy it also counts how the atoms share the space.", "Our own script averages the atoms' charges, and gives any maximum of the density on a bond between two like atoms of a non-metal or metalloid to those atoms.", "Electrons between the atoms, as in an electride, count as an atom's unless the density has a maximum there."], "structure": {"cell": {"a": 4.957, "c": 7.13}, "sites": [["La", "1a", 0, 0, 0], ["Sc", "1b", 0, 0, 0.5], ["Sc", "1c", 0.5, 0.5, 0], ["Sc", "1d", 0.5, 0.5, 0.5], ["Ag", "4i", 0, 0.5, 0.2795]], "relaxed_in": "r²SCAN", "starting_structure": "a calculated one from the Alexandria database"}, "values": {"mean_charges_e": {"La": 1.31, "Sc": 1.5, "Ag": -1.45}, "charges_of_unlike_sites_e": {"Sc1": 1.52, "Sc2": 1.41, "Sc3": 1.56}, "mean_basin_volumes_Å3": {"La": 22.9, "Sc": 13.0, "Ag": 28.3}}, "ground_state": {"method": "r²SCAN", "program": "our DFT code", "energy_above_hull_meV_per_atom": 51, "magnetic_order": "none"}, "run_times": {"this_property": ["Our DFT code, r²SCAN single point with Bader charges (8 atoms, 490 k-points): 24 s on 4 vCPUs (AMD EPYC)."]}}